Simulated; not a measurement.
{"material": "amorphous Al₂SiO₅", "defect": "Cr in place of Al", "method": "These results are calculated by density functional theory, in the hybrid HSE06 unless a key names another functional. The film is modelled by 6 periodic cells, with no surface, which were chosen from 8 for a low energy, a wide gap and few dangling bonds. First the learned potential PET-MAD-S 1.6 quenched them from the melt at about 70 K/ps, with springs to keep hot anions from pairing. r²SCAN then aged each by keeping whichever of over 100 local disturbances lowered it, and r²SCAN+rVV10 relaxed it to zero stress. Plain r²SCAN then relaxed its atoms once more. Each site is a random Al atom of a cell. The film only relaxes about the defect, and isn't melted or annealed with it, so an impurity that was there during growth may be bonded otherwise. Our plane-wave PAW DFT code relaxed each charge at fixed volume and spin, first in r²SCAN (500 eV) from distorted starts and from the neighbouring charges' structures, and then in HSE06 (450 eV) from the best of those, at the k-point (¼, ¼, ¼), with Γ too for the band edges. Spin–orbit coupling and zero-point motion are left out. Charged cells have Kumagai and Oba's correction, and vertical levels that of Gake et al., both in our own code, with the film's dielectric constants from perturbation theory in r²SCAN, at Γ in one to three of its cells.", "known_error": "In our tests, mostly on vacancies, H and main-group guests in oxides and nitrides, a site's thermodynamic level in HSE06 moved by 0.05 eV in VASP at the same structures (root mean square), by 0.2 in a cell four times as large, and by 0.2 with 60% more starts, which moved a mean of six sites by 0.1. Most hardly moved, and a few by 1 eV or more. Those starts moved HSE06's vertical levels by 0.4 eV, and formation energies in both HSE06 and r²SCAN by 0.2, apart from two sites in Si₃N₄. Where we compared them, HSE06's gaps of such cells lay from about 1.5 eV under measured ones (SiO₂ and AlN) to about 1 over (Nb₂O₅), so whether a level near an edge is in a real film's gap isn't settled.", "check_against_measurements": "In HSE06, eleven vertical levels in amorphous oxides were 0.9 eV from measured absorption, photoemission and detrapping energies (root mean square), which misses our bar of 0.6, though an absorption also has the attraction that these leave out. The error in a change was 1.2 eV, against 2.1 for predicting none. HSE06's thermodynamic levels in two silicate glasses failed against redox potentials in melts: under 80% of pairs were in order, and changes were worse than predicting none. A melt compensates each charge and these cells don't, and the errors follow the defect's charge, by about 1 eV for each unit.", "warnings": ["Some of these results are doubtful; see the notes after them."], "definitions": "A level is the Fermi level at which two relaxed charges are equal in energy, whatever barrier lies between them. A vertical level keeps the atoms of its first charge, and has no attraction between electron and hole. Each method's edges are its own highest filled and lowest empty levels of the same cell with nothing added. They can be tail states, and they and the film's own traps can lie on the miscoordinated atoms that a fast quench leaves. U is the level at which a charge gains an electron less that at which it loses one. It is given only at sites where every carrier is on or beside the defect, and the spin on the Cr changes in both steps with no bond between anions made or broken, so its mean needn't be the difference of the mean levels. A carrier counts as spread if under about half of it lies in a sphere of 15 atoms' volume. So small a cell can't hold a shallow, hydrogen-like state. A state with no unpaired electron is spin-restricted. Each method has its own state of each charge, which is the lowest that it found, except that one with a spread carrier has to be 0.7 eV lower to count, and one with a carrier trapped elsewhere 0.5 eV. Charges that weren't tried can be lower, as the film itself can trap further carriers. A bond is any contact within 0.45 Å of the covalent radii's sum that no third atom bridges at over 80°. Formation energies have the Fermi level at the method's own valence edge, and exchange atoms with bcc Cr and fcc Al. They leave out what the glass itself gained, where undoing the defect shows a gain. If the Cr held all the change, its formal valence would be the charge plus 3. An atom's spin or share is that in its Voronoi cell.", "charges_tried": ["+2", "+1", "0", "−1"], "charges_left_out_as_too_large_for_the_cell": ["+3"], "site": "6 of 6", "place_angstrom": [8.28, 5.24, 5.98], "bonds_of_the_Al_that_was_there_in_r2scan": "O at 1.69, O at 1.71, O at 1.83, O at 1.87, O at 2.14 Å", "the_host_cells_atoms_by_number_of_bonds_in_r2scan": {"Al": {"4": 16, "5": 12}, "O": {"2": 30, "3": 40}, "Si": {"4": 14}}, "structure_before_relaxing_made_from_the_r2scan_host": {"lattice_angstrom": [[10.756, -0.027, -0.294], [-0.025, 11.6, -0.233], [-0.302, -0.238, 11.063]], "positions_angstrom": {"Al1": [3.7, 5.44, 9.63], "Al2": [6.23, 11.25, 5.33], "Al3": [1.6, 9.46, 2.93], "Al4": [10.2, 5.68, 7.86], "Al5": [1.47, 8.46, 7.43], "Al6": [0.37, 2.88, 9.09], "Al7": [6.31, 8.05, 1.37], "Al8": [2.16, 4.86, 0.36], "Al9": [10.16, 1.67, 4.22], "Al10": [3.55, 9.55, 9.63], "Al11": [0.6, 6.33, 2.18], "Al12": [4.52, 2.44, 5.74], "Al13": [3.62, 1.54, 2.77], "Al14": [4.08, 5.71, 5.46], "Al15": [8.96, 6.62, -0.29], "Al16": [0.92, 7.25, 9.82], "Al17": [1.61, 6.89, 4.69], "Al18": [8.89, 1.44, 1.36], "Al19": [6.4, 11.24, 2.11], "Al20": [2.3, 0.08, 4.79], "Al21": [10.54, 3.34, 0.12], "Al22": [7.59, 9.15, 4.2], "Al23": [10.59, 11.25, 8.12], "Al24": [3.98, 10.25, 1.8], "Al25": [8.38, 6.52, 2.61], "Al26": [1.57, 1.5, 6.78], "Al27": [7.94, 3.71, 8.82], "O28": [10.15, 5.16, 5.93], "O29": [2.06, 5.95, 10.19], "O30": [6.15, 1.55, 5.4], "O31": [7.86, 4.78, 10.47], "O32": [4.34, 1.95, 10.14], "O33": [0.55, 1.34, 8.21], "O34": [8.7, 1.38, 5.02], "O35": [0.85, 1.13, 5.23], "O36": [7.33, 5.46, 1.78], "O37": [0.73, 4.38, 8.18], "O38": [0.91, 10.24, 4.43], "O39": [10.05, 0.82, 2.66], "O40": [5.68, 9.67, 1.6], "O41": [4.01, 2.84, 1.74], "O42": [4.5, 1.97, 7.45], "O43": [2.85, 10.75, 3.15], "O44": [10.93, 9.98, 6.81], "O45": [7.53, 3.79, 5.47], "O46": [6.48, 8.93, 5.52], "O47": [2.91, 9.05, 6.61], "O48": [7.57, 0.45, 1.4], "O49": [0.72, 5.58, 3.87], "O50": [8.55, 4.98, 7.77], "O51": [9.98, 6.33, 9.64], "O52": [4.97, 8.73, 10.13], "O53": [4.62, 10.82, 5.7], "O54": [7.49, 8.03, 2.77], "O55": [8.89, 5.62, 3.96], "O56": [4.78, 0.3, 2.25], "O57": [3.07, 10.34, 0.15], "O58": [0.81, 10.67, 1.45], "O59": [1.17, 3.09, 10.63], "O60": [0.91, 8.56, 0.13], "O61": [3.37, 6.75, 4.04], "O62": [2.13, 3.08, 6.52], "O63": [3.39, 4.72, 8.12], "O64": [10.51, 1.47, 0.44], "O65": [7.72, 6.84, 6.01], "O66": [2.46, 0.01, 6.62], "O67": [9.64, 6.78, 1.37], "O68": [3.65, 4.31, 11.01], "O69": [7.4, 7.72, -0.21], "O70": [4.5, 4.09, 5.25], "O71": [9.25, 9.3, 4.67], "O72": [5.19, 6.23, 9.57], "O73": [7.98, 2.1, 7.43], "O74": [9.51, 3.05, 9.51], "O75": [3.52, 1.48, 4.55], "O76": [1.89, 1.41, 2.39], "O77": [8.84, 3.21, 1.08], "O78": [2.42, 6.11, 1.73], "O79": [3.88, 10.71, 8.41], "O80": [5.09, 6.79, 6.32], "O81": [6.61, 7.99, 8.13], "O82": [2.16, 8.56, 9.12], "O83": [0.73, 8.02, 5.75], "O84": [0.52, 7.11, 8.06], "O85": [2.28, 5.75, 6.07], "O86": [10.27, 3.33, 3.86], "O87": [9.01, 0.02, 8.82], "O88": [6.41, 0.77, 9.01], "O89": [6.9, 10.75, 3.74], "O90": [5.02, 6.96, 1.79], "O91": [0.49, 4.81, 1.18], "O92": [7.39, 11.21, 6.59], "O93": [6.25, 3.36, 8.94], "O94": [0.96, 7.85, 3.17], "O95": [6.31, 3.35, 0.64], "O96": [0.62, 10.74, 9.84], "O97": [3.12, 8.65, 2.15], "Si98": [3.58, 10.49, 6.85], "Si99": [-0.05, 9.46, 5.51], "Si100": [6.43, 7.64, 6.51], "Si101": [3.56, 7.09, 2.4], "Si102": [1.43, 10.06, -0.04], "Si103": [7.59, 4.28, 0.76], "Si104": [5.33, 2.02, 8.82], "Si105": [2.13, 4.52, 7.2], "Si106": [0.58, 0.71, 1.92], "Si107": [10.25, 4.82, 4.34], "Si108": [7.6, 2.24, 5.79], "Si109": [7.7, 0.53, 8.07], "Si110": [5.96, 7.61, 9.55], "Si111": [4.73, 3.16, 0.37], "Cr112": [8.28, 5.24, 5.98]}}, "gap_in_hse06_ev": 5.57, "gap_in_r2scan_ev": 4.43, "levels": [{"charges": "+2/+1", "above_valence_edge_in_hse06_ev": -0.23, "below_conduction_edge_in_hse06_ev": 5.8, "above_valence_edge_in_r2scan_ev": -0.53, "notes_on_hse06": ["Here it lies below the valence edge, so charge +2 is at best metastable."]}, {"charges": "+1/0", "above_valence_edge_in_hse06_ev": 1.59, "below_conduction_edge_in_hse06_ev": 3.98, "above_valence_edge_in_r2scan_ev": 1.07}, {"charges": "0/−1", "above_valence_edge_in_hse06_ev": 3.32, "below_conduction_edge_in_hse06_ev": 2.25, "above_valence_edge_in_r2scan_ev": 2.78}], "vertical_levels": [{"from_charge": "+2", "to_charge": "+1", "above_valence_edge_in_hse06_ev": 1.0, "below_conduction_edge_in_hse06_ev": 4.57}, {"from_charge": "+1", "to_charge": "0", "above_valence_edge_in_hse06_ev": 3.86, "below_conduction_edge_in_hse06_ev": 1.71}, {"from_charge": "0", "to_charge": "+1", "above_valence_edge_in_hse06_ev": -0.26, "below_conduction_edge_in_hse06_ev": 5.83, "notes_on_hse06": ["Here it lies within the valence band."]}, {"from_charge": "0", "to_charge": "−1", "above_valence_edge_in_hse06_ev": 6.02, "below_conduction_edge_in_hse06_ev": -0.45, "notes_on_hse06": ["Here it lies within the conduction band."]}, {"from_charge": "−1", "to_charge": "0", "above_valence_edge_in_hse06_ev": 1.24, "below_conduction_edge_in_hse06_ev": 4.33}], "u_by_charge_in_hse06_ev": {"+1": 1.82, "0": 1.72}, "states_in_hse06": [{"charge": "+2", "unpaired_electrons": 1, "carriers": "on or beside the defect", "formation_energy_in_r2scan_ev": 2.38, "correction_included_in_hse06_ev": 1.26, "bonds_of_the_added_Cr": "O at 1.62, O at 1.67, O at 1.77, O at 1.81, O at 2.06 Å", "atoms_with_most_spin": [{"atom": "Cr112", "spin": 1.05}], "other_minima": [{"uncorrected_energy_over_this_in_hse06_ev": 0.05, "unpaired_electrons": 3, "carriers": "some trapped elsewhere in the film"}], "unpaired_electrons_tried_in_either_method": [1, 3], "starts": {"HSE06": 2, "r²SCAN": 14}, "largest_force_ev_per_angstrom": 0.007, "relaxed_positions_of_atoms_that_moved_over_0.15_angstrom": {"Al2": [6.17, 11.42, 5.27], "Al4": [10.29, 5.64, 8.16], "O28": [10.13, 4.84, 5.79], "O34": [8.68, 1.63, 4.95], "O45": [7.45, 3.91, 5.64], "O46": [6.64, 8.77, 5.52], "O53": [4.72, 10.72, 5.76], "O65": [7.87, 6.74, 6.19], "O76": [1.84, 1.36, 2.54], "O80": [5.19, 6.67, 6.29], "O86": [10.26, 3.29, 3.55], "O92": [7.43, 11.35, 6.43], "Si107": [10.23, 4.73, 4.14]}}, {"charge": "+1", "unpaired_electrons": 2, "carriers": "on or beside the defect", "lowest_of_the_charges_tried_at_fermi_levels": "below 1.59 eV", "formation_energy_in_r2scan_ev": 1.85, "correction_included_in_hse06_ev": 0.35, "bonds_of_the_added_Cr": "O at 1.71, O at 1.73, O at 1.80, O at 1.88, O at 2.05 Å", "atoms_with_most_spin": [{"atom": "Cr112", "spin": 1.88}], "unpaired_electrons_tried_in_either_method": [0, 2], "starts": {"HSE06": 1, "r²SCAN": 10}, "largest_force_ev_per_angstrom": 0.024, "relaxed_positions_of_atoms_that_moved_over_0.15_angstrom": {"Al4": [10.23, 5.68, 8.12], "O28": [10.19, 4.82, 5.78], "O34": [8.69, 1.56, 4.95], "O86": [10.31, 3.25, 3.54], "Si107": [10.29, 4.69, 4.14], "Cr112": [8.43, 5.19, 5.9]}}, {"charge": "0", "unpaired_electrons": 3, "carriers": "on or beside the defect", "lowest_of_the_charges_tried_at_fermi_levels": "above 1.59 eV and below 3.32 eV", "formation_energy_in_r2scan_ev": 2.92, "bonds_of_the_added_Cr": "O at 1.81, O at 1.91, O at 1.99, O at 2.00, O at 2.13, O at 2.24 Å", "atoms_with_most_spin": [{"atom": "Cr112", "spin": 2.78}], "unpaired_electrons_tried_in_either_method": [1, 3], "starts": {"HSE06": 1, "r²SCAN": 11}, "largest_force_ev_per_angstrom": 0.024, "relaxed_positions_of_atoms_that_moved_over_0.15_angstrom": {"Al4": [9.62, 6.25, 7.7], "Al14": [4.35, 5.68, 5.41], "O28": [9.93, 5.21, 6.06], "O37": [0.92, 4.16, 7.93], "O42": [4.63, 1.88, 7.49], "O46": [6.66, 8.73, 5.48], "O49": [0.6, 5.61, 4.0], "O50": [8.26, 5.02, 7.83], "O51": [9.75, 6.56, 9.55], "O53": [4.7, 10.66, 5.72], "O55": [8.77, 5.81, 4.07], "O62": [2.55, 2.96, 6.45], "O65": [8.36, 7.18, 6.7], "O80": [5.93, 6.34, 6.1], "O81": [6.43, 8.07, 8.17], "O85": [2.48, 5.7, 6.03], "O86": [10.13, 3.41, 3.99], "O93": [6.27, 3.27, 9.09], "Si100": [6.79, 7.66, 6.64], "Si105": [2.31, 4.42, 7.13], "Si107": [10.08, 4.91, 4.48], "Cr112": [7.94, 5.37, 5.98]}}, {"charge": "−1", "unpaired_electrons": 4, "carriers": "on or beside the defect", "lowest_of_the_charges_tried_at_fermi_levels": "above 3.32 eV", "formation_energy_in_r2scan_ev": 5.7, "correction_included_in_hse06_ev": 0.11, "bonds_of_the_added_Cr": "O at 1.87, O at 2.06, O at 2.10, O at 2.12 Å", "atoms_with_most_spin": [{"atom": "Cr112", "spin": 3.73}], "unpaired_electrons_tried_in_either_method": [0, 2, 4], "starts": {"HSE06": 1, "r²SCAN": 20}, "largest_force_ev_per_angstrom": 0.047, "relaxed_positions_of_atoms_that_moved_over_0.15_angstrom": {"Al1": [3.51, 5.49, 9.53], "Al4": [9.39, 6.44, 7.85], "Al7": [6.29, 8.04, 1.58], "Al12": [4.49, 2.47, 5.89], "Al14": [4.2, 5.56, 6.4], "Al15": [8.82, 6.75, -0.12], "Al16": [0.76, 7.27, 9.76], "Al17": [1.74, 6.88, 4.59], "Al25": [8.5, 6.52, 2.85], "Al27": [8.01, 3.79, 8.97], "O28": [11.07, 4.56, 5.77], "O29": [1.88, 5.95, 10.12], "O31": [7.86, 4.85, 10.62], "O34": [8.8, 1.18, 5.05], "O35": [0.92, 1.28, 5.23], "O36": [7.48, 5.38, 2.06], "O37": [1.03, 4.11, 8.28], "O42": [4.64, 1.87, 7.54], "O45": [7.88, 3.62, 5.31], "O46": [6.55, 8.69, 5.59], "O49": [0.84, 5.55, 3.75], "O51": [9.61, 6.74, 9.63], "O52": [4.77, 8.79, 10.29], "O54": [7.48, 7.99, 2.93], "O55": [9.22, 5.84, 4.23], "O59": [1.12, 3.02, 10.77], "O61": [3.37, 7.05, 3.92], "O62": [2.52, 3.07, 6.44], "O63": [3.34, 5.02, 7.87], "O65": [8.31, 7.36, 6.87], "O68": [3.53, 4.3, 10.87], "O69": [7.22, 7.73, -0.04], "O70": [5.01, 4.16, 5.71], "O72": [5.01, 6.31, 9.57], "O80": [5.69, 6.49, 6.66], "O81": [6.47, 8.24, 8.4], "O84": [0.31, 7.12, 8.02], "O85": [2.46, 5.81, 5.93], "O86": [10.16, 3.33, 3.61], "O88": [6.52, 0.73, 9.13], "O91": [0.36, 4.94, 1.07], "O92": [7.28, 11.1, 6.64], "O95": [6.23, 3.56, 0.72], "O97": [3.06, 8.7, 1.93], "Si100": [6.76, 7.75, 6.86], "Si103": [7.6, 4.31, 0.9], "Si104": [5.46, 1.97, 8.92], "Si105": [1.8, 4.52, 6.91], "Si107": [10.41, 4.75, 4.32], "Si108": [7.73, 2.12, 5.76], "Si110": [5.77, 7.69, 9.75], "Cr112": [6.9, 4.86, 6.31]}}], "notes_on_the_results": {"warnings": ["HSE06 often shares a hole between two O in silica, as at five of our six sites of Al there, where spin resonance finds it on one."]}}